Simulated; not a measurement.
{"formula": "Cs2Ho2HfS6", "space_group": "C2/m", "property": "relaxed structure and formation energy", "method": {"name": "r²SCAN+rVV10", "program": "our DFT code"}, "notes": ["A learned potential took the relaxation's first steps, and DFT finished it. No distortion of lower symmetry was looked for, except any that an order of spins or orbitals brings, so the crystal may be unstable against one.", "The values with spin–orbit coupling rest on a further run, with no atom moved. All the others leave it out.", "The hull is built from a list of measured and predicted phases of these elements, in the same method. Most of those were relaxed by a learned potential and then loosely by DFT, which in a few left the potential's cell as it was.", "A label such as S1 counts that element's sites, in the structure's order.", "The formation energy is relative to bcc Cs, hcp Ho (taken without spin, though weak 5d moments would lower that metal by about 20 meV per atom in r²SCAN with 4f frozen), hcp Hf and orthorhombic S₈.", "Our list of phases has no other structure of this formula, so none was compared.", "Ho is calculated as trivalent, with its 4f electrons held in the core, so their moment and levels are left out. Its PAW file is pslibrary's, regenerated with an added f projector that was set by agreement with VASP.", "Holding 4f in the core leaves false steps in formation energy from one lanthanide to the next. The energy above the hull mostly cancels these steps. A frozen 4f shell overstates the lanthanides' contraction. In our r²SCAN tests against measured cells, insulators' volumes were typically 2% too large with Pr or Nd and 1 to 2% too small with Dy to Tm, against 0.5% too large with Y, La or Lu.", "The gap in r²SCAN+rVV10 is usually too narrow, but the 4f levels that are left out, above all Pr's and Tb's, can really lie inside a wide gap, and make the real one narrower still.", "Its values with spin–orbit coupling are our DFT code's without it, plus the changes that VASP finds in r²SCAN, since our DFT code can't add it with our PAW files that hold 4f electrons in the core."], "structure": {"cell": {"a": 6.744, "b": 11.628, "c": 8.482, "beta": 105.94}, "sites": [["Cs", "4g", 0, 0.1696, 0], ["Ho", "4h", 0, 0.3333, 0.5], ["Hf", "2c", 0, 0, 0.5], ["S", "4i", 0.2549, 0, 0.3238], ["S", "8j", 0.22, 0.1578, 0.6775]], "relaxed_in": "r²SCAN+rVV10", "before_relaxation": {"source": "a calculated one from the Alexandria database", "space_group": "C2/m", "cell": {"a": 6.814, "b": 11.736, "c": 8.572, "beta": 105.86}, "sites": [["Cs", "4g", 0, 0.1692, 0], ["Ho", "4h", 0, 0.3332, 0.5], ["Hf", "2c", 0, 0, 0.5], ["S", "4i", 0.2545, 0, 0.3255], ["S", "8j", 0.2186, 0.1577, 0.6756]]}}, "values": {"formation_energy_eV_per_atom": -2.105, "energy_above_hull_meV_per_atom": 0, "band_gap_eV": 2.32, "gap_is_direct": false, "least_direct_gap_eV": 2.63, "density_g_per_cm3": 5.02, "volume_Å3_per_atom": 29.07, "magnetic_order_without_4f_moments": "none", "formation_energy_with_spin_orbit_eV_per_atom": -2.098, "band_gap_with_spin_orbit_eV": 2.26, "least_direct_gap_with_spin_orbit_eV": 2.61, "dimensions_of_bonding": 3, "is_polar": false, "nearest_neighbours_Å": {"Hf–S": 2.57, "Ho–S": 2.71, "Cs–S": 3.43}, "neighbours": {"Cs": "6 S (2 at 3.43, 2 at 3.45 and 2 at 3.50 Å)", "Ho": "6 S (2 at 2.71 and 4 at 2.72 Å) [HoS₆ octahedron, angles 82 to 94°]", "Hf": "6 S at 2.57 Å [HfS₆ octahedron]", "S1": "1 Hf at 2.57 Å, 2 Ho at 2.71 Å and 2 Cs at 3.43 Å", "S2": "1 Hf at 2.57 Å, 2 Ho at 2.72 Å and 2 Cs at 3.45 and 3.50 Å"}, "shortest_distances_of_other_pairs_Å": {"Cs–Cs": 3.86, "Ho–Hf": 3.88, "Ho–Ho": 3.88}, "lowest_mixture_of_other_formulas": [{"formula": "CsHo3S5", "space_group": "Pnma", "share_of_atoms": 0.545, "formation_energy_eV_per_atom": -2.34, "structure_is_by_analogy": true}, {"formula": "Cs2HfS3", "space_group": "Cmcm", "share_of_atoms": 0.364, "formation_energy_eV_per_atom": -1.783, "structure_is_by_analogy": true}, {"formula": "HfS2", "space_group": "P-3m1", "share_of_atoms": 0.091, "formation_energy_eV_per_atom": -1.806, "structure_is_from": "the Materials Project"}], "energy_above_that_mixture_meV_per_atom": -16}, "notes_on_the_results": {"notes": ["Through its 6 S, Ho shares edges with 3 Ho and 3 Hf. Through its 6 S, Hf shares edges with 6 Ho. That count leaves out Cs.", "The relaxed crystal is itself among the listed phases, one from Alexandria.", "No moments survive from a start with parallel spins.", "The band gap is indirect, from Γ to the zone-boundary point k = (0, 1, 0). The least direct gap lies at the zone-boundary point k = (0, 1, 0). Here k is in the reciprocal axes of the conventional cell.", "In VASP's r²SCAN, the gap with spin–orbit coupling is 2.31 eV, against 2.37 eV without it."], "on_the_method": {"known_error": "On compounds with a large volume per atom in our tests, it missed measured formation enthalpies by 0.06 eV per atom and volumes by 1.7% on average. Its competing phases and elements may have used any of our builds. Put on one zero, their energies agreed within 0.13 meV per atom in nine of ten, but about one magnetic run in fifty ended in another state."}}, "run_times": {"relaxation_and_ground_state": ["The learned potential PET-OMat, first guess at the structure, which DFT may not use (11 atoms): 11 s on 4 vCPUs (Intel Xeon).", "Our DFT code, r²SCAN+rVV10 single point (11 atoms, 30 k-points, spin-polarised): 29 s on 4 vCPUs (Intel Xeon).", "Our DFT code, r²SCAN+rVV10 single point (11 atoms, 135 k-points): 11 s on 16 vCPUs (Intel Xeon).", "Our DFT code, r²SCAN+rVV10 relaxation (11 atoms, 30 k-points, 4 steps): 9 s on 16 vCPUs (Intel Xeon).", "Our DFT code, r²SCAN+rVV10 single point with band energies (11 atoms, 30 k-points, bands at 77 k-points): 9 s on 16 vCPUs (Intel Xeon).", "Our DFT code, r²SCAN+rVV10 single point with band energies (11 atoms, 30 k-points, bands at 10 k-points): 15 s on 4 vCPUs (Intel Xeon)."]}}